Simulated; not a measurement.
{"formula": "Sc5CoRu4", "space_group": "P4/mmm", "property": "orbital make-up of the electronic states", "method": {"name": "r²SCAN, with Löwdin's projections of the states", "program": "our DFT code", "known_error": "In our tests on 61 crystals, our DFT code and VASP agreed within 0.05 eV on a centre and 1 point on a share nine times in ten, but another choice of orbitals often changes a share by 10 to 60% of itself, and typically moves a centre by 0.1 eV, or by 0.3 for an early metal's d and 0.7 for a metal's p."}, "notes": ["Our DFT code projects the states on free atoms' orbitals, made orthogonal by Löwdin's method, and our own script averages over energy, so counts and shares are approximate.", "A shell's centre is the mean energy of the middle 80% of its filled states, over all its element's atoms, and its marks are the means around their 10% and 90% points. Its count includes its share of the bonds, so a formally empty shell has one too.", "Energies are from the Fermi level, and states are counted down to −12 eV, or −17 for Sc 3d. A shell may have gaps between its marks, so its centre is a mean and needn't be a level. Weight in a distant band can pull a mark far out, and the centre too.", "Densities of states are of both spins, and are converged to about 5%, except beside narrow peaks and in dips. Those at the Fermi level are averaged over about 0.1 eV, so beside a steep edge they take in its tail.", "The rest of the states lies in shells that aren't named, such as most elements' outer s, or in no orbital, as between the atoms. Most metals' empty p shells aren't projected on, so their neighbours' counts and shares take in part of that weight.", "The d shell of Sc is wide enough to take in part of the neighbours' states, so its weight in the filled states and at the Fermi level can be too high.", "The remaining notes are on the crystal's structure and ground state.", "r²SCAN puts the magnetic metals Cr, Fe and Co too low in energy beside many of their compounds, so one that has been made can seem unstable, most of all where that element is among its competing phases.", "r²SCAN can give a metal moments that are too large, or that the real one lacks, and can choose the wrong order."], "structure": {"cell": {"a": 3.192, "c": 15.848}, "sites": [["Sc", "1a", 0, 0, 0], ["Sc", "2g", 0, 0, 0.2013], ["Sc", "2g", 0, 0, 0.4017], ["Co", "1d", 0.5, 0.5, 0.5], ["Ru", "2h", 0.5, 0.5, 0.101], ["Ru", "2h", 0.5, 0.5, 0.3037]], "relaxed_in": "r²SCAN", "starting_structure": "a calculated one from the Alexandria database"}, "values": {"filled_shells": {"Sc 3d": {"electrons_per_atom": 1.8, "centre_eV": -1.75, "lower_mark_eV": -3.2, "upper_mark_eV": -0.4}, "Co 3d": {"electrons_per_atom": 7.9, "centre_eV": -1.46, "lower_mark_eV": -2.7, "upper_mark_eV": -0.5}, "Ru 4d": {"electrons_per_atom": 7.6, "centre_eV": -1.66, "lower_mark_eV": -3.0, "upper_mark_eV": -0.5}}, "states_at_the_fermi_level_per_eV_per_atom": 0.62, "mean_states_per_eV_per_atom_in_ranges_from_the_fermi_level": {"−1.5 to 0 eV": 1.58, "−0.3 to 0 eV": 1.01, "0 to 0.3 eV": 0.54, "0 to 1.5 eV": 0.34}, "shares_at_the_fermi_level_percent": {"Ru 4d": 41, "Sc 3d": 31, "Co 3d": 6, "the rest": 22}, "states_at_the_fermi_level_per_eV_per_atom_of_its_element": {"Sc 3d": 0.38, "Co 3d": 0.37, "Ru 4d": 0.64}}, "ground_state": {"method": "r²SCAN", "program": "our DFT code", "energy_above_hull_meV_per_atom": 7, "magnetic_order": "ferromagnetic"}, "notes_on_the_results": {"notes": ["Within 1.5 eV of the Fermi level the density of states, per eV and atom and averaged over about 0.1 eV, is highest (2.02) at −0.75 eV. Within 1.5 eV of the Fermi level it is lowest (0.22) at +1.05 eV."]}, "run_times": {"this_property": ["Our DFT code, r²SCAN single point with density of states (10 atoms, 363 k-points, 2,205-point k-mesh for the density of states, spin-polarised): 41 s on 16 vCPUs (AMD EPYC)."]}}